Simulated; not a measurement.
{"formula": "Rb2TeCl4F2", "space_group": "C2/m", "property": "refractive index and optical absorption", "method": {"name": "r²SCAN+rVV10 by independent particles, moved to HSE06's gap, without excitons, local fields, phonons or spin–orbit coupling", "program": "dft", "known_error": "In our tests on 54 crystals with direct gaps over 1.2 eV, it missed the refractive index measured below the gap by 3% on average, while Abbe numbers were about a quarter too high, and absorption near the edge was often only half the measured."}, "notes": ["If p, d or f levels of Te form a band edge, spin–orbit coupling mixes them, which can shrink the spread between polarisations.", "The onsets share the error of HSE06's gap. In our tests on 150 semiconductors to which it gave 1 to 4 eV, HSE06 missed the measured gap by 0.3 eV on average, and was up to about 1 eV too narrow in ionic ones.", "Coordinates of k are in the reciprocal axes of the conventional cell.", "The remaining notes are on the crystal's structure and ground state.", "The gap of a halide in r²SCAN+rVV10 is typically 25 to 35% too narrow, by our tests.", "With spin–orbit coupling a gap in r²SCAN+rVV10 is usually too narrow, so it needn't be nearer the real one than the gap without."], "caution": "Some of these results are doubtful; see the notes after them.", "structure": {"cell": {"a": 11.379, "b": 7.227, "c": 5.659, "beta": 101.15}, "sites": [["Rb", "4i", 0.3316, 0, 0.6816], ["Te", "2a", 0, 0, 0], ["Cl", "8j", 0.1009, 0.2563, 0.796], ["F", "4i", 0.1445, 0, 0.2792]], "relaxed_in": "r²SCAN+rVV10", "starting_structure": "a calculated one from the Alexandria database"}, "values": {"refractive_index_at_long_wavelengths": 1.9, "electronic_permittivity": 3.59, "refractive_index_at_589_nm": 1.98, "refractive_index_at_589_nm_by_polarisation": {"at 50° from a": 1.71, "at 39° from c": 2.07, "along b": 2.13}, "birefringence_at_long_wavelengths": 0.326, "birefringence_at_589_nm": 0.416, "abbe_number": 13, "onset_of_direct_absorption_at_1_per_μm_eV": 3.91, "onset_above_band_gap_eV": 0.31, "onset_of_direct_absorption_at_10_per_μm_eV": 3.92, "direct_absorption_at_589_nm_per_μm": 0, "efficiency_of_an_ideal_solar_cell_0.5_μm_thick_by_direct_absorption_percent": 0.1}, "ground_state": {"method": "r²SCAN+rVV10", "program": "dft", "energy_above_hull_meV_per_atom": 51, "magnetic_order": "none"}, "notes_on_the_results": {"notes": ["Every transition is moved up by 0.60 eV, which makes the least direct gap 3.91 eV, as in HSE06. The band gap in HSE06 is 3.60 eV, and without phonons nothing is absorbed between the two.", "The transition across r²SCAN+rVV10's least direct gap, at the zone-boundary point k = (0.5, 0.5, −0.5), is allowed: its Kane energy 2|p|²/m is 1.93 eV, as a mean over polarisations.", "Some polarisation reaches 1 per μm at 3.91 eV, and at 5.22 eV all of them do, a spread of 1.30 eV. The first polarisation lies along b and the last at 34° from c, 90° apart.", "Up to 11 eV, the mean ε₂, smoothed by 0.1 eV, has peaks of 7.5 at 4.2 eV, 6.7 at 6.5 eV, 3.2 at 8.7 eV and 3.4 at 10.3 eV.", "Spin–orbit coupling, which is left out, narrows the least direct gap by 0.18 eV, and may move the onsets by as much."]}, "run_times": {"this_property": ["HSE06 single point with band energies (9 atoms, 36 k-points, bands at 4 k-points): 13 s on 16 vCPUs (Intel Xeon).", "r²SCAN+rVV10 single point with independent-particle optics (9 atoms, 72 k-points, 80 bands, k·p interpolation between the k-points): 81 s on 4 vCPUs (Intel Xeon).", "r²SCAN+rVV10 single point with independent-particle optics (9 atoms, 72 k-points, 1 k-point for the optics, 19 empty bands): 42 s on 4 vCPUs (Intel Xeon).", "Together these used 12 vCPU-minutes."]}}